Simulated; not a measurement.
{"formula": "AuPuBr4", "space_group": "C2/c", "property": "band gap", "method": {"name": "HSE06, without phonons or spin–orbit coupling", "program": "dft", "known_error": "We have no test on such magnets, and in our tests on four magnetic dioxides of actinides HSE06 missed the measured gap by 0.3 eV on average."}, "notes": ["Whether the gap is direct is judged in the zone of the magnetic cell, which is twice as large as the crystal's primitive cell and folds its bands.", "Spin–orbit coupling, which is left out, splits a partly filled f shell, and may change this gap markedly.", "The remaining notes are on the crystal's structure and ground state.", "A partly filled 5f shell has several states in r²SCAN, and a calculation can end in one that is up to 0.1 eV per atom above the lowest, with another gap and another ranking of the magnetic orders.", "r²SCAN puts the filled 5f levels of plutonium too high and the empty ones too low, so the real gap may be much wider than r²SCAN's, as it was by 1.5 to 2 eV in our tests of three dioxides.", "r²SCAN+rVV10 can choose the wrong magnetic order, or give one to a crystal that really has none."], "caution": "The crystal's structure or ground state is in some doubt; see the notes after the results.", "structure": {"cell": {"a": 8.419, "b": 16.328, "c": 6.782, "beta": 120.51}, "sites": [["Au", "4e", 0, 0.0679, 0.25], ["Pu", "4e", 0, 0.6897, 0.25], ["Br", "8f", 0.2065, 0.4459, 0.7277], ["Br", "8f", 0.2422, 0.307, 0.2412]], "relaxed_in": "r²SCAN+rVV10", "starting_structure": "a calculated one from the Alexandria database"}, "values": {"band_gap_eV": 3.1, "gap_type": "indirect, but nearly direct", "least_direct_gap_eV": 3.12, "band_gap_with_spin_orbit_eV": null}, "ground_state": {"method": "r²SCAN+rVV10", "program": "dft", "energy_above_hull_meV_per_atom": 105, "band_gap_eV": 1.02, "band_gap_with_spin_orbit_eV": 0.84, "magnetic_order": "antiferromagnetic"}, "notes_on_the_results": {"notes": ["HSE06 with spin–orbit coupling isn't set up here for magnets. The change that the coupling makes in r²SCAN+rVV10 would leave a gap of 2.93 eV, but what it does to this partly filled shell there needn't hold in HSE06.", "The remaining notes are on the crystal's structure and ground state.", "The ground state's moments on plutonium are the spins alone, without the orbital moments that spin–orbit coupling brings. The real moments on plutonium, and their order, may be quite different, or they may vanish.", "In its magnetic order, a distortion strains the crystal by up to 0.5% and shifts atoms by up to 0.05 Å, which is averaged out in the structure that is given."]}, "run_times": {"this_property": ["HSE06 single point with band energies, 2 runs (24 atoms, 12 k-points, bands at 6 k-points, spin-polarised): 27 to 68 min each on 32 vCPUs (Intel Xeon).", "PBEsol+U single point, 2 runs (24 atoms, 6 k-points, spin-polarised): 74 s to 3.7 min each on 4 vCPUs (Intel Xeon).", "PBEsol+U search for the lowest filling of the orbitals (24 atoms, 6 k-points, spin-polarised, light settings): 4.0 min on 4 vCPUs (Intel Xeon).", "Together these used 52 vCPU-hours."]}}